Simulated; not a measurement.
{"material": "amorphous SiO₂/largely crystalline HfO₂ with an oxide layer of 50% Al and 50% Mg, at 3.6×10¹⁴ cations/cm²", "family": "thinner and thicker dipole layers between amorphous silica and largely crystalline hafnia", "design": {"dopant": "Mg", "codopant": "Al", "share": 50, "cations": 4}, "added_cations_1e14_per_cm2": {"Al": 1.81, "Mg": 1.81}, "method": "Learned potentials made this structure. NEP89 quenched the two films, and PET-MAD relaxed them, and then, with every mass set to 25 u, melted the middle of the stack at 5000 K, held it at 3200 K for 4.5 ps, cooled it to 1400 K in 9 ps and then to 100 K, and relaxed it. r²SCAN at 500 eV (PAW, Γ point, dipole correction) then relaxed it for up to 12 steps, towards 0.12 eV/Å. Atoms tagged 0 stayed where the potentials put them, and those tagged 2 moved as one body. The undoped stacks' and crystalline oxides' values were calculated beforehand in the DFT code, with the same PAW files. A threshold shift is the vacuum step of a blank, which is the same stack with a layer of HfO₂, less this stack's. The blank's layer has as many cations as this one. What HSE06 adds to the blank is taken from a blank with eight. No cell was tested for whether bonds still join the silica to the hafnia.", "check_against_measurements": "At this dose the method failed its check. With La, Al and Y, mean shifts from the blank were 0.165 V off, where predicting no shift gives 0.166, though the three came out in the measured order. From the stack with no layer, which wasn't the check's zero, they were 0.05 V off. The measured values were interpolated or scaled from other doses, and the other elements and quantities are unchecked at this one. Measured with Al alone, in other stacks: +40 mV for each 10¹⁴/cm² (Suarez-Segovia et al., IEEE Electron Device Letters), and +0.12 V for 0.56 nm of its oxide (Zheng et al., IEEE Transactions on Electron Devices, 2022). Measured with Mg alone, in other stacks: −0.2 V (Ritzenthaler et al., ICICDT 2015) and −0.5 V (Sato et al., VLSI Symposium 2008), both at unknown doses.", "limits": "There is no silicon channel, gate metal or fixed charge, and the layer was put at the interface by hand. The potentials have no explicit long-range electrostatics. PET-MAD's energies favour large dipoles more than r²SCAN's do, so it probably exaggerates differences between layers. The slab's free faces can set its gap. The melt's height is fixed by an assumed volume for each oxide, which the added thickness mostly repeats.", "note": "This is one small glass. Its step scatters from glass to glass by 0.6 to 1.2 V, depending on the layer, so only the mean of many is a prediction. A state's shares are as the DFT code divides it among the atoms, and another division would give other shares.", "zero_of_the_shifts": "The blank only adds HfO₂ to HfO₂, which should shift nothing, yet its vacuum step lies 0.21 ± 0.05 V from that of the stack with no layer, for an unknown cause. So the zero of these shifts is unsure by about that much, and those from the blank were mostly more negative than the measured ones. This layer's mean shift is negative from the blank and positive from the stack with no layer, so the calculation doesn't show which way it moves a threshold.", "threshold_shift_of_all_cells_V": {"mean": -0.054, "standard_error": 0.075, "cells": 126, "mean_from_the_stack_with_no_layer": 0.156}, "r2SCAN": {"vacuum_step_hafnia_less_silica_eV": -1.876, "slab_gap_eV": 3.847, "highest_filled_state_shares": {"Si": 0.03, "O": 0.95, "Hf": 0.0, "Mg": 0.01, "Al": 0.0}, "lowest_empty_state_shares": {"Si": 0.0, "O": 0.4, "Hf": 0.6, "Mg": 0.0, "Al": 0.0}, "threshold_shift_V": 0.695, "largest_force_left_eV_per_angstrom": 0.104, "dopants": {"Al": {"effective_coordination_number": 4.42, "oxygen_bond_angstrom": 1.792, "share_of_its_oxygens_on_Si": 0.44, "share_of_its_oxygens_on_Hf": 0.56}, "Mg": {"effective_coordination_number": 4.53, "oxygen_bond_angstrom": 2.046, "share_of_its_oxygens_on_Si": 0.7, "share_of_its_oxygens_on_Hf": 0.4}}, "Si_O_Si_bridges": 44, "oxygens_on_one_Si": 9, "O_O_bonds": 0}, "structure_from_the_learned_potentials": {"cell_angstrom": [10.5, 10.5, 27.0], "elements": "Si O O O O O O O O O Si Si O Si O O O O O Si O O Si Si Si O O Si O O O O O Si Si Si Si O O O Si O Si O O Si O Si O O O O O O O Si Si O O Si O Si Si O O Si O O O O O Si Hf Hf O Hf Hf O O O Hf O Hf O O O O O O O O O O O Hf Hf O O O O O O O O O O O Hf O O O Hf O Hf Hf O Hf O O Hf O Hf Hf O O Hf O O Hf O O Hf Hf O Hf O O O Hf O Hf O O Hf O Mg O O Al O O Mg Al", "tags": "010010000000111110100001100110100011110101010110101010110010011000011110111212122212222222211122112221121221121212111212122211122111212111121221111111111", "positions_angstrom": [[1.001, 0.464, 6.106], [1.461, 5.117, 12.853], [0.733, 9.462, 5.48], [10.414, 1.648, 5.765], [2.822, 7.71, 10.453], [9.079, 9.995, 8.444], [3.467, 5.588, 7.319], [7.79, 6.24, 5.118], [2.524, 7.428, 5.493], [0.857, 7.606, 7.431], [3.625, 1.691, 6.57], [9.263, 5.832, 5.701], [7.993, 4.123, 12.512], [3.858, 8.853, 11.054], [4.413, 1.837, 12.463], [7.055, 5.658, 14.353], [7.303, 6.67, 11.821], [1.061, 4.887, 7.668], [1.532, 1.601, 12.285], [0.24, 6.236, 8.061], [2.949, 3.075, 7.057], [9.174, 3.035, 7.798], [0.988, 7.881, 5.829], [7.888, 5.761, 13.024], [3.053, 4.742, 13.285], [4.939, 6.402, 5.17], [7.831, 2.153, 5.74], [0.113, 1.92, 11.569], [0.537, 6.42, 9.699], [4.55, 7.909, 7.251], [4.684, 1.968, 9.935], [6.599, 3.22, 7.798], [0.977, 0.293, 7.712], [2.572, 4.368, 7.931], [7.402, 3.778, 11.007], [0.062, 10.379, 9.043], [0.523, 6.442, 13.237], [7.425, 8.923, 10.297], [10.41, 6.859, 5.109], [5.195, 8.207, 11.741], [3.802, 6.824, 6.286], [7.759, 2.427, 10.146], [9.294, 2.764, 6.174], [7.855, 4.735, 9.731], [5.089, 1.95, 5.902], [6.472, 7.712, 10.874], [2.792, 4.106, 9.458], [7.906, 3.385, 8.775], [10.432, 0.944, 10.242], [3.947, 0.714, 7.804], [3.404, 4.063, 11.829], [9.305, 6.053, 7.325], [0.642, 9.06, 9.8], [6.349, 5.993, 7.28], [3.544, 3.775, 14.494], [4.512, 2.917, 11.253], [7.565, 9.588, 8.774], [6.233, 4.165, 5.344], [0.75, 7.53, 12.061], [6.339, 5.727, 5.674], [6.504, 0.295, 8.548], [4.939, 0.597, 9.063], [1.197, 7.743, 10.503], [2.498, 0.951, 5.659], [7.126, 8.416, 7.755], [6.422, 2.822, 6.211], [9.533, 4.225, 5.449], [9.457, 6.042, 13.216], [5.797, 7.032, 9.562], [5.828, 3.848, 11.324], [4.458, 9.784, 9.86], [5.906, 7.376, 7.986], [1.69, 3.283, 17.736], [8.814, 3.048, 17.679], [7.125, 1.822, 17.666], [8.793, 7.122, 21.463], [5.248, 8.255, 17.612], [1.789, 8.376, 19.878], [3.526, 9.575, 18.187], [1.793, 0.401, 20.073], [3.542, 9.788, 20.362], [5.292, 8.376, 19.88], [8.516, 2.605, 14.245], [0.045, 5.972, 21.886], [3.542, 3.165, 21.833], [8.792, 5.649, 20.076], [0.042, 8.412, 21.835], [5.29, 3.125, 19.877], [7.038, 3.164, 21.832], [7.042, 8.414, 21.838], [3.543, 0.725, 21.887], [3.02, 9.715, 12.075], [3.568, 4.015, 18.209], [8.8, 9.554, 16.336], [3.542, 4.537, 20.362], [0.042, 9.786, 20.364], [1.806, 4.777, 16.363], [5.557, 4.676, 16.338], [0.043, 3.163, 21.831], [7.041, 0.724, 21.891], [1.793, 3.126, 19.877], [7.024, 9.555, 18.175], [10.437, 4.407, 18.136], [3.543, 5.974, 21.889], [3.314, 7.034, 17.394], [8.791, 8.376, 19.88], [5.294, 0.4, 20.072], [0.1, 0.355, 16.762], [6.798, 1.706, 14.672], [5.291, 5.651, 20.073], [0.122, 7.109, 17.656], [7.042, 9.787, 20.366], [1.671, 9.552, 16.253], [1.794, 7.121, 21.46], [5.475, 3.251, 17.764], [9.193, 3.968, 15.757], [7.153, 0.315, 16.386], [8.791, 0.4, 20.077], [5.37, 9.806, 16.225], [5.293, 1.872, 21.46], [3.563, 6.142, 13.928], [8.792, 1.872, 21.462], [5.292, 7.122, 21.462], [7.04, 5.975, 21.886], [1.892, 1.589, 16.682], [3.461, 0.274, 16.324], [4.661, 1.896, 16.554], [0.043, 0.724, 21.887], [1.793, 1.873, 21.46], [0.767, 6.767, 14.793], [0.038, 9.58, 18.292], [1.787, 8.251, 17.799], [7.041, 4.537, 20.362], [10.402, 1.859, 18.081], [0.043, 4.537, 20.361], [9.085, 1.462, 15.857], [7.22, 4.266, 18.266], [5.298, 7.117, 15.906], [8.642, 8.07, 17.738], [1.795, 5.651, 20.07], [10.389, 5.664, 16.239], [3.538, 8.415, 21.832], [8.791, 3.126, 19.878], [3.799, 5.637, 15.85], [9.475, 1.722, 12.812], [1.518, 4.448, 10.803], [6.852, 7.039, 17.838], [3.42, 0.645, 14.447], [6.792, 6.106, 16.082], [8.568, 6.586, 16.27], [10.483, 3.413, 11.055], [4.783, 2.205, 14.444], [2.963, 0.772, 12.76]]}, "structure_after_r2SCAN": {"cell_angstrom": [10.5, 10.5, 27.0], "elements": "Si O O O O O O O O O Si Si O Si O O O O O Si O O Si Si Si O O Si O O O O O Si Si Si Si O O O Si O Si O O Si O Si O O O O O O O Si Si O O Si O Si Si O O Si O O O O O Si Hf Hf O Hf Hf O O O Hf O Hf O O O O O O O O O O O Hf Hf O O O O O O O O O O O Hf O O O Hf O Hf Hf O Hf O O Hf O Hf Hf O O Hf O O Hf O O Hf Hf O Hf O O O Hf O Hf O O Hf O Mg O O Al O O Mg Al", "tags": "010010000000111110100001100110100011110101010110101010110010011000011110111212122212222222211122112221121221121212111212122211122111212111121221111111111", "positions_angstrom": [[1.001, 0.464, 6.106], [1.239, 5.348, 12.806], [0.733, 9.462, 5.48], [10.414, 1.648, 5.765], [2.787, 7.839, 10.495], [9.079, 9.995, 8.444], [3.467, 5.588, 7.319], [7.79, 6.24, 5.118], [2.524, 7.428, 5.493], [0.857, 7.606, 7.431], [3.625, 1.691, 6.57], [9.263, 5.832, 5.701], [7.672, 4.325, 12.359], [3.793, 9.038, 11.049], [4.015, 2.374, 12.044], [6.867, 5.86, 14.239], [7.22, 6.838, 11.726], [1.061, 4.887, 7.668], [1.306, 1.843, 12.147], [0.24, 6.236, 8.061], [2.949, 3.075, 7.057], [9.174, 3.035, 7.798], [0.988, 7.881, 5.829], [7.718, 5.933, 12.931], [2.895, 5.182, 13.114], [4.939, 6.402, 5.17], [7.831, 2.153, 5.74], [-0.072, 2.148, 11.382], [0.603, 6.468, 9.684], [4.55, 7.909, 7.251], [4.728, 2.141, 9.721], [6.599, 3.22, 7.798], [0.977, 0.293, 7.712], [2.572, 4.368, 7.931], [7.122, 4.022, 10.825], [0.025, 10.458, 9.01], [0.325, 6.684, 13.142], [7.379, 9.011, 10.303], [10.41, 6.859, 5.109], [5.108, 8.368, 11.758], [3.802, 6.824, 6.286], [7.596, 2.571, 10.191], [9.294, 2.764, 6.174], [7.838, 4.834, 9.578], [5.089, 1.95, 5.902], [6.35, 7.869, 10.849], [2.883, 3.973, 9.491], [7.906, 3.385, 8.775], [10.294, 1.078, 10.13], [3.947, 0.714, 7.804], [3.263, 4.694, 11.63], [9.305, 6.053, 7.325], [0.646, 9.172, 9.753], [6.349, 5.993, 7.28], [3.459, 4.214, 14.285], [4.152, 3.386, 10.724], [7.565, 9.588, 8.774], [6.233, 4.165, 5.344], [0.547, 7.743, 11.954], [6.339, 5.727, 5.674], [6.504, 0.295, 8.548], [4.968, 0.701, 9.041], [1.171, 7.872, 10.466], [2.498, 0.951, 5.659], [7.126, 8.416, 7.755], [6.422, 2.822, 6.211], [9.533, 4.225, 5.449], [9.3, 6.129, 13.146], [5.706, 7.123, 9.562], [5.547, 4.253, 10.871], [4.47, 9.907, 9.868], [5.906, 7.376, 7.986], [1.513, 3.649, 17.423], [8.628, 3.391, 17.397], [6.939, 2.187, 17.375], [8.619, 7.522, 21.148], [5.062, 8.647, 17.32], [1.615, 8.776, 19.564], [3.338, 9.982, 17.878], [1.618, 0.802, 19.759], [3.368, 10.188, 20.048], [5.118, 8.776, 19.566], [8.327, 2.931, 14.003], [-0.129, 6.372, 21.572], [3.368, 3.566, 21.519], [8.618, 6.05, 19.762], [-0.132, 8.812, 21.521], [5.116, 3.526, 19.563], [6.864, 3.564, 21.518], [6.867, 8.815, 21.524], [3.369, 1.125, 21.572], [2.912, 9.988, 11.948], [3.384, 4.403, 17.894], [8.607, 9.909, 16.021], [3.368, 4.937, 20.048], [-0.132, 10.187, 20.05], [1.604, 5.148, 16.082], [5.357, 5.059, 16.135], [-0.131, 3.564, 21.517], [6.867, 1.125, 21.577], [1.618, 3.527, 19.563], [6.848, 9.955, 17.877], [10.258, 4.781, 17.858], [3.369, 6.375, 21.575], [3.138, 7.432, 17.165], [8.617, 8.777, 19.566], [5.12, 0.801, 19.758], [-0.054, 0.743, 16.436], [6.595, 2.062, 14.387], [5.117, 6.051, 19.759], [-0.065, 7.498, 17.405], [6.868, 10.187, 20.052], [1.507, 9.938, 15.923], [1.62, 7.522, 21.146], [5.298, 3.6, 17.474], [9.021, 4.302, 15.513], [6.965, 0.673, 16.09], [8.617, 0.8, 19.763], [5.192, 10.166, 15.921], [5.119, 2.272, 21.146], [3.268, 6.607, 13.783], [8.618, 2.273, 21.148], [5.118, 7.522, 21.148], [6.866, 6.376, 21.572], [1.722, 1.972, 16.341], [3.301, 0.656, 15.986], [4.478, 2.259, 16.281], [-0.131, 1.125, 21.573], [1.619, 2.274, 21.146], [0.546, 7.185, 14.64], [-0.126, 9.984, 17.972], [1.597, 8.652, 17.481], [6.867, 4.938, 20.048], [10.26, 2.236, 17.772], [-0.131, 4.938, 20.047], [8.878, 1.811, 15.61], [7.063, 4.65, 17.946], [5.134, 7.477, 15.659], [8.469, 8.464, 17.441], [1.621, 6.052, 19.756], [10.171, 6.014, 16.028], [3.364, 8.816, 21.518], [8.617, 3.526, 19.564], [3.612, 6.021, 15.659], [9.28, 2.015, 12.602], [1.4, 4.687, 10.763], [6.671, 7.439, 17.601], [3.364, 1.045, 14.119], [6.606, 6.44, 15.928], [8.371, 6.954, 16.028], [10.376, 3.61, 10.764], [4.615, 2.622, 14.067], [2.819, 1.122, 12.461]]}, "run_times": ["melt and quench of 2 cells with the learned potential PET-MAD, 64 runs (153 atoms): 1,910 to 5,342 s each on 4 vCPUs (AMD EPYC, Intel Xeon).", "r²SCAN relaxation, 128 runs (153 atoms): 105 to 599 s each on 16 vCPUs (AMD EPYC, Intel Xeon).", "HSE06 single point, 3 runs (153 atoms): 315 to 392 s each on 16 vCPUs (AMD EPYC)."]}